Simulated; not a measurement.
{"subject": "a clean grain boundary", "material": "Al (fcc)", "boundary": "Σ3 (112)[1-10] symmetric tilt boundary", "method": "Plane-wave PAW DFT in our DFT code, at 0 K, without vibrations or spin–orbit coupling. The cell is a periodic bicrystal of 32 atoms, with two equivalent boundaries about 13 Å apart. r²SCAN relaxed its atoms (to 0.01 eV/Å, from a shaken start in place of the program's test for saddles) and its third vector, with the other two held at r²SCAN's bulk lattice. The boundary's energy is the bicrystal's excess over the perfect crystal, on the same k-points in the plane. The work of separation is the energy to part one boundary into two faces in the same repeat, so it has no plastic work and no larger reconstruction. The faces are as the cut leaves them, and may keep part of the boundary. r²SCAN relaxed the faces on a coarser mesh, and their energy is on the bicrystal's. The values in PBEsol and RPBE are single points on r²SCAN's structures, scaled evenly to each method's own bulk volume. The bicrystal's mesh has 180 k-points, a Gaussian smearing of 0.15 eV is extrapolated to none, and the smooth cutoff's middle is 450 eV in r²SCAN, 450 eV in PBEsol and 450 eV in RPBE. The search for lower electronic states was on for these energies.", "search": "Potentials only proposed the structures. 2,424 trials, many with annealing, varied the grains' slide and the boundary's number of atoms, in repeats of up to 5 coincidence cells. Most ran on the learned potential NEP89, and the learned potential PET-MAD ranked the best. The first two searches, which were independent, ended on the same energy. r²SCAN relaxed 5 candidates, and this is the lowest that ended soundly, or the simplest within 0.003 J/m² plus 0.7% of it. The cut is the weakest that the potential found among 13 flat and wavy ones, with the two weakest compared in r²SCAN.", "lab_check": "This sort missed its lab check, of clean boundaries in metals. The median of three of our higher-energy boundaries stood for a polycrystal. The energies were measured hot, and ours are at 0 K. Works of separation are unchecked.", "our_tests": "These are of samples from all our crystals. Of 62 boundaries searched again, about three times as long and from other seeds, 4 fell by 3 to 5% in energy and no other by over 1%. In 30, grains 1.7 times as thick changed the energy by 1.3% on average (at most 6.5%), and the excess volume by 0.03 Å (10% of its mean). Relaxing 13 again, with no symmetry and the program's own tolerances and test for saddles, left 12 within 0.5%, while one grain of the other transformed. On six, VASP's r²SCAN was within 3% of our DFT code's in the work of separation, and in the energy within 4%, or 0.003 J/m² for a twin of 0.02.", "geometry": {"relation": "The upper grain is the lower one turned by 180° about the boundary's normal.", "disorientation_deg": 60.0, "lower_grain's_directions": {"x": "[1-10]", "y": "[11-1]"}, "r²SCAN_lattice_constants_A": [3.995, 3.995, 3.995], "in_series": ["symmetric tilt about [1-10], at 70.5° (the tilt angle, which is 0° on (001))", "symmetric tilt about [-111], at 60.0° (the tilt angle, which is 0° on (110))", "the misorientation of the (111) twin, on other planes through [1-10], at 90.0° (the plane's inclination to (111))"]}, "boundary_energy_J_m2": {"r²SCAN": 0.508, "PBEsol": 0.426, "RPBE": 0.376}, "work_of_separation_J_m2": {"r²SCAN": 1.65, "PBEsol": 1.8, "RPBE": 1.36}, "agreement": "The methods agree on the sign of the boundary's energy, and span 26% of r²SCAN's value. The methods agree on the sign of the work of separation, and span 27% of r²SCAN's value.", "r²SCAN_form": {"about": "A bond joins atoms within 3.41 Å. An atom is disturbed if its nearest shells, of twelve or more atoms, lie, as a root mean square, over a tenth of the shortest bond from their places in either grain. A hole's radius is the distance from its middle to the nearest nucleus. Counts are for one boundary.", "excess_volume_A3_per_A2": 0.34, "repeat_in_coincidence_cells": 1, "repeat's_area_A2": 19.5, "the_boundary's_plane_is": "no mirror or glide plane", "disturbed_atoms_per_nm2": 30.7, "net_bonds_missing_per_nm2": 15.4, "bonds_cut_in_separation_per_nm2": 35.8, "shortest_distances_A": {"bicrystal": {"Al–Al": 2.7}, "bulk": {"Al–Al": 2.82}}, "roomiest_hole's_radius_A": {"bicrystal": 2.2, "bulk": 2.0}}, "r²SCAN_sites": {"about": "The 7 most disturbed of the boundary's unlike sites, and then the bulk's.", "columns": ["element", "height_over_the_boundary_A", "in_each_repeat", "bonds", "shortest_bond_A", "mean_bond_A", "voronoi_volume_A3"], "rows": [["Al", 0.65, 1, 11, 2.79, 2.86, 17.3], ["Al", -0.5, 1, 11, 2.7, 2.85, 17.1], ["Al", -1.14, 1, 11, 2.8, 2.85, 17.3], ["Al", -2.07, 1, 11, 2.78, 2.82, 16.7], ["Al", 1.68, 1, 11, 2.7, 2.77, 15.6], ["Al", 2.2, 1, 11, 2.77, 2.88, 17.8], ["Al", 3.14, 1, 12, 2.76, 2.83, 16.0], ["Al", "bulk", null, 12, 2.82, 2.82, 15.9]]}, "r²SCAN_structure": {"about": "The relaxed bicrystal, in Cartesian Å. One boundary lies at z = 13.39, and the other at about 0.", "cell": [[2.825, 0.0, 0.0], [0.0, 6.919, 0.0], [0.0, 0.0, 26.775]], "atoms": ["Al 2.12 4.85 0.65", "Al 0.71 2.66 1.68", "Al 2.12 0.33 2.20", "Al 0.71 5.00 3.14", "Al 2.12 2.68 4.05", "Al 0.71 0.37 4.75", "Al 2.12 5.00 5.60", "Al 0.71 2.69 6.45", "Al 2.12 0.38 7.24", "Al 0.71 5.00 8.05", "Al 2.12 2.69 8.89", "Al 0.71 0.38 9.72", "Al 2.12 5.01 10.48", "Al 0.71 2.70 11.32", "Al 2.12 0.41 12.25", "Al 0.71 4.99 12.89", "Al 0.71 2.07 14.04", "Al 2.12 4.26 15.07", "Al 0.71 6.59 15.58", "Al 2.12 1.92 16.53", "Al 0.71 4.24 17.43", "Al 2.12 6.55 18.13", "Al 0.71 1.91 18.99", "Al 2.12 4.23 19.84", "Al 0.71 6.54 20.63", "Al 2.12 1.92 21.43", "Al 0.71 4.23 22.27", "Al 2.12 6.53 23.11", "Al 0.71 1.91 23.87", "Al 2.12 4.22 24.71", "Al 0.71 6.51 25.64", "Al 2.12 1.93 26.27"]}, "run_times": ["search for the boundary's low forms, on the learned potential NEP89 (in LAMMPS) and the learned potential PET-MAD, 2 runs: 478 to 504 s each on 16 vCPUs (AMD EPYC, Intel Xeon).", "r²SCAN relaxation of the bulk, in our DFT code (1 atoms): 8 s on 16 vCPUs (AMD EPYC).", "r²SCAN relaxation of one form of the boundary, with single points of it and of the perfect crystal, in our DFT code, 5 runs (32 to 34 atoms): 49 to 57 s each on 8 vCPUs (AMD EPYC).", "search for the boundary's lowest vacancy and self-interstitial, on the search's potentials (128 atoms): 114 s on 16 vCPUs (AMD EPYC).", "r²SCAN relaxation of the boundary's supercell, in our DFT code, 2 runs (128 atoms): 19 to 24 s each on 16 vCPUs (AMD EPYC).", "search for the weakest cut, on the learned potential PET-MAD (32 atoms): 38 s on 16 vCPUs (AMD EPYC).", "r²SCAN relaxation and single point of the cleaved cell, in our DFT code, 2 runs (32 atoms): 43 to 45 s each on 16 vCPUs (AMD EPYC).", "r²SCAN single points of the bicrystal and the perfect crystal, in our DFT code (32 atoms): 39 s on 16 vCPUs (AMD EPYC).", "PBEsol relaxation of the bulk, in our DFT code (1 atoms): 8 s on 16 vCPUs (AMD EPYC).", "PBEsol single points of the bicrystal and the perfect crystal, in our DFT code (32 atoms): 38 s on 8 vCPUs (AMD EPYC).", "PBEsol single point of the cleaved cell, in our DFT code (32 atoms): 25 s on 16 vCPUs (AMD EPYC).", "RPBE relaxation of the bulk, in our DFT code (1 atoms): 9 s on 16 vCPUs (AMD EPYC).", "RPBE single points of the bicrystal and the perfect crystal, in our DFT code (32 atoms): 44 s on 8 vCPUs (AMD EPYC).", "RPBE single point of the cleaved cell, in our DFT code (32 atoms): 30 s on 16 vCPUs (AMD EPYC)."]}